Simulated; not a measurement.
{"formula": "HfNF", "space_group": "P2_1/c", "property": "band gap under pressure", "method": {"name": "r²SCAN, from cells of slightly less and more volume with the shape and atoms relaxed, at 0 K", "program": "dft", "known_error": "In our tests of r²SCAN on nine mostly stiff crystals without moments, the gap's dE/d ln V was on average 1.0 eV from the measured one and its dE/dP 7 meV per GPa, though a soft crystal's error per GPa can be many times that."}, "notes": ["The slopes leave out spin–orbit coupling, which can change them.", "The remaining notes are on the crystal's structure and ground state.", "The gap in r²SCAN is typically 20 to 30% too narrow, by our tests."], "caution": "Some of these results are doubtful; see the notes after them.", "structure": {"cell": {"a": 5.315, "b": 5.29, "c": 5.367, "beta": 99.92}, "sites": [["Hf", "4e", 0.1781, 0.0198, 0.2843], ["N", "4e", 0.0378, 0.747, 0.5086], ["F", "4e", 0.4518, 0.1658, 0.6632]], "relaxed_in": "r²SCAN", "starting_structure": "a calculated one, made by putting other elements into a structure from the Materials Project or the Crystallography Open Database and relaxing it with the learned potential PET-OMat"}, "values": {"gap_slope_with_pressure_meV_per_GPa": 1.0, "gap_slope_with_log_volume_eV": -0.15, "least_direct_gap_slope_with_log_volume_eV": -0.33, "hydrostatic_bulk_modulus_GPa": 148}, "ground_state": {"method": "r²SCAN", "program": "dft", "energy_above_hull_meV_per_atom": 0, "band_gap_eV": 2.92, "band_gap_with_spin_orbit_eV": 2.92, "magnetic_order": "none"}, "notes_on_the_results": {"notes": ["With 2% less and more volume (steps of 0.02 in ln V), and the shape and atoms relaxed, the pressure changes by +3.41 and −2.52 GPa, which is a bulk modulus of 148 GPa. Each 1% of volume changes a by 0.57%, b by 0.32% and c by 0.26%, and the angles too.", "The r²SCAN gap changes by −1 meV when squeezed and by −7 meV when stretched, so dE/d ln V is −0.15 eV and dE/dP is 1.0 meV per GPa. The two sides differ, so that slope is rough.", "The least direct gap changes by +3 meV when squeezed and by −10 meV when stretched, so its dE/d ln V is −0.33 eV and its dE/dP is 2.2 meV per GPa. The two sides differ, so that slope is rough.", "A slope of under 1 eV in the volume is within the method's error, so even its sign is unsure."]}, "run_times": {"this_property": ["r²SCAN relaxation in a fixed cell, 9 runs (12 atoms, 240 k-points): from 11 s (1 step) to 23 s (5 steps) on 16 vCPUs (AMD EPYC), summing to 2.5 min.", "r²SCAN single point with band energies, 3 runs (12 atoms, 72 k-points, bands at 82 k-points): 18 to 24 s each on 4 vCPUs (AMD EPYC), summing to 64 s.", "Together these used 45 vCPU-minutes."]}}